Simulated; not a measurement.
{"formula": "ZnGaSb2", "space_group": "I-42d", "property": "band gap", "method": {"name": "HSE06, without phonons or spin–orbit coupling", "program": "dft", "known_error": "In our tests HSE06 closed several narrow gaps, of up to 0.3 eV, and an optical one of 0.75 eV. A zero can also be false where the real crystal has a lower symmetry."}, "structure": {"cell": {"a": 6.076, "c": 12.024}, "sites": [["Zn", "4a", 0, 0, 0], ["Ga", "4b", 0, 0, 0.5], ["Sb", "8d", 0.2459, 0.25, 0.125]], "relaxed_in": "r²SCAN+rVV10", "starting_structure": "a calculated one from the Alexandria database"}, "values": {"band_gap_eV": 0.0, "band_gap_with_spin_orbit_eV": null}, "ground_state": {"method": "r²SCAN+rVV10", "program": "dft", "energy_above_hull_meV_per_atom": 82, "band_gap_eV": 0.0, "band_gap_with_spin_orbit_eV": 0.0, "magnetic_order": "none"}, "notes_on_the_results": {"notes": ["HSE06 with spin–orbit coupling wasn't run, since so plain a metal would have no gap with it either."]}, "run_times": {"this_property": ["HSE06 single point with band energies (8 atoms, 75 k-points, bands at 6 k-points): 46 s on 16 vCPUs (Intel Xeon)."]}}